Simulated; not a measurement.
{"formula": "YCoO3", "space_group": "Pnma", "property": "point defect", "of": {"defect": "interstitial H"}, "method": {"name": "r²SCAN supercell at one k-point, searched from several starting structures in PBEsol, corrected for its size, and set against HSE06's band edges", "program": "VASP 6.6.1, with our DFT code for the band edges and the permittivity, and pydefect 0.10.1 for the correction"}, "notes": ["Charges from +1 to −1 were calculated, in a supercell of 80 atoms whose images lie 10.3 Å apart. There, at one mean-value k-point, away from Γ, VASP relaxed 13 defect structures with PBEsol, and then, with r²SCAN, the best at each charge that the defect held. A relaxation stops, often at its first step in the second functional, once it is predicted to gain under 4 meV more in the first or 8 meV in the second, and that gain is counted. One that runs out of steps may have up to 50 meV left. The size correction (after Kumagai and Oba) uses a static permittivity of 16.7 to 17.5 by axis.", "This method has missed carriers that trap themselves on low-spin Co in its oxides, so it may miss one on Co here, and a level near a band edge may in truth be deeper.", "The remaining notes are on the crystal's structure and ground state.", "A real form can lie above another if it is made at high pressure or temperature. DFT can also misrank two forms, as r²SCAN puts rutile above anatase, and hcp Co above bcc."], "caution": "Some of these results are doubtful; see the notes after them.", "structure": {"cell": {"a": 5.413, "b": 7.358, "c": 5.131}, "sites": [["Y", "4c", 0.0697, 0.25, 0.4816], ["Co", "4a", 0, 0, 0], ["O", "4c", 0.4739, 0.25, 0.5968], ["O", "8d", 0.2, 0.5488, 0.6945]], "relaxed_in": "r²SCAN", "starting_structure": "a calculated one from the Materials Project"}, "values": {"host_band_gap_eV": 3.17, "stable_charges": [1, 0], "further_charges_may_be_stable": true, "transition_levels": [{"charges": "+1/0", "above_valence_band_eV": null, "below_conduction_band_eV": null}], "formation_energy_with_fermi_level_at_valence_band_top_eV": {"+1": -0.62, "0": null}, "formation_energy_with_fermi_level_in_mid_gap_eV": 0.97, "growth_for_these_energies": {"chemical_potentials_from_elements_at_0_K_eV": {"H": -1.24}, "in_equilibrium_with": ["solid Y₂O₃ from the Materials Project", "solid Co₃O₄ from the Materials Project", "solid YO(OH) from the Materials Project"]}, "unpaired_electrons": {"+1": 0, "0": 1}}, "ground_state": {"method": "r²SCAN", "program": "our DFT code", "energy_above_hull_meV_per_atom": 14, "magnetic_order": "none"}, "notes_on_the_results": {"notes": ["Aligned by the mean electrostatic potential, HSE06's valence-band top lies 1.65 eV below r²SCAN's, and its conduction-band bottom 0.54 eV above r²SCAN's, whose gap is 0.98 eV with the supercell's settings. Unless it is said below, a deep level stays put while those edges move, so its depth changes by that edge's shift.", "It isn't clear whether one of its orbitals shifts with a band edge from r²SCAN to HSE06, which leaves its donor level (between 0.29 and 0.83 eV below the conduction-band bottom) unsettled.", "At a charge of +1, it has 1 O at 0.98 Å. At a charge of 0, with one unpaired electron and 44% of the atoms' spin on one Co, it has 1 O at 0.98 Å.", "By these energies the crystal can't form from O₂ at 1000 K and 1 bar (−1.10 eV for O), so the growth that needs the least of that gas is taken, whether or not it is the best. From H₂ gas at 1000 K and 1 bar, whatever else that would form, H⁺ costs −1.15 eV with the Fermi level at the valence-band top.", "At a charge of 0 the defect can capture a hole from the valence-band top, which frees 2.34 eV. Its luminescence isn't settled, since its level (+1/0) turns on whether one of its orbitals moves with a band edge, which is in doubt, so these numbers are only for information. The atoms then rearrange, by 3.6 amu^½ Å in mass-weighted distance, and give 0.47 eV to phonons, so the emission peaks at 1.87 eV. Of that relaxation, 0.10 eV is the correction for the cell's size, mostly for the ions' polarisation beyond it. The motion and its forces are only those within the cell. An atom moves by 1.5 Å or more, so that distance is too long if a like site lies nearer. By the forces that set off that motion, the phonons' mean energy is 51 meV, and so the Huang–Rhys factor is 9.3. That makes the band 0.36 eV wide at half its height in the cold, and 0.42 eV at 300 K. The two states' parabolas cross 1.8 eV up, which is the classical barrier to capture without light. Any error in HSE06's gap passes into these energies.", "These numbers aren't settled, and are only for information. With the Fermi level at the valence-band top, the formation energy came out at 1.72 eV at a charge of 0. Counted from the valence-band top, the runs put the level (+1/0) at 2.33 eV.", "With the Fermi level at the valence-band top, the formation energy is 6.29 eV at a charge of −1. By these runs that charge is never stable, and in a larger cell the defect may not keep it.", "Steam and hydrogen's other gaseous compounds are counted only as solids at 0 K, so in a crystal that hydrogen reduces easily the true formation energy is higher. With the Fermi level less than 0.62 eV above the valence-band top its energy is below zero, so it would form until it had pushed the Fermi level back.", "Only its likeliest places were calculated, so a lower one may have been missed. Only the nearest neighbours are listed, so longer bonds may be left out. The host's Co may turn high-spin beside a defect, which wasn't sought, so lower states may have been missed. HSE06 may make the gap of a non-magnetic compound of Co far too wide, as it does pyrite's by over 1 eV, so levels may lie nearer one edge or both than is given. The edges' error also passes into the formation energies of charged states, and of those with a shallow or localised carrier.", "The remaining notes are on the crystal's structure and ground state.", "The crystal lies 14 meV per atom above another structure of this formula, one from our own calculations in space group P2_1/m.", "At its size, the gap in r²SCAN is typically 20 to 40% too narrow, by our tests, and can be under half the real one."], "on_the_method": {"known_error": "This sort of defect wasn't checked systematically, but donors' levels deeper than 0.1 eV were 0.4 eV from measured ones on average, and anion vacancies' 0.6 eV; formation energies were 0.5 eV off for Schottky and Frenkel pairs, nearly all in halides, and a like calculation of neutral oxygen vacancies was 0.8 eV off."}}, "run_times": {"this_property": ["Our DFT code, r²SCAN single point, 2 runs (20 atoms): 9 s (54 k-points) and 15 s (200 k-points) on 4 vCPUs (AMD EPYC).", "Our DFT code, HSE06 single point with band energies (20 atoms, 90 k-points, bands at 4 k-points): 3.4 min on 16 vCPUs (AMD EPYC).", "Our DFT code, r²SCAN single point with band energies (20 atoms, 96 k-points, bands at 4 k-points): 21 s on 4 vCPUs (AMD EPYC).", "Our DFT code, r²SCAN DFPT Γ-point phonons, permittivity and Born charges with their ground state (20 atoms, 120 k-points, further k-points of its own for the field's response): 3.2 min on 16 vCPUs (AMD EPYC).", "pydefect, finite-size charge corrections, 15 runs: 2 to 4 s each on 4 vCPUs (Intel Xeon), summing to 40 s.", "Its runs, timed or not, include those on the perfect crystal, and any on an element, but not those behind its hull of competing phases."]}}